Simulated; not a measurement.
{"formula": "KSr3IrO6", "space_group": "R-3c", "property": "Bader charges", "method": {"name": "r²SCAN, with Bader's analysis of the density", "program": "our DFT code", "known_error": "In our tests on over 100 crystals, our DFT code's and VASP's mean charges of an element differed by 0.01 e in the median, and by about 0.3 e at most, in perchlorates, where our DFT code's match a calculation with all the electrons."}, "notes": ["A Bader charge is not an oxidation state: in a salt it's usually smaller, and in an alloy it also counts how the atoms share the space.", "Our own script averages the atoms' charges, and gives any maximum of the density on a bond between two like atoms of a non-metal or metalloid to those atoms.", "The values leave out spin–orbit coupling.", "The remaining notes are on the crystal's structure and ground state.", "The ground state's two gaps alone don't show whether spin–orbit coupling has inverted the bands.", "The magnetic orders were compared without spin–orbit coupling, which is strong on Ir, and can change which is lowest.", "r²SCAN can choose the wrong magnetic order, or give one to a crystal that really has none."], "caution": "The crystal's structure or ground state is in some doubt; see the notes after the results.", "structure": {"cell": {"a": 9.627, "c": 12.212}, "sites": [["K", "6a", 0, 0, 0.25], ["Sr", "18e", 0.3598, 0, 0.25], ["Ir", "6b", 0, 0, 0], ["O", "36f", 0.0277, 0.1857, 0.4096]], "relaxed_in": "r²SCAN", "starting_structure": "a calculated one from the Open Quantum Materials Database"}, "values": {"mean_charges_e": {"K": 0.77, "Sr": 1.6, "Ir": 1.89, "O": -1.24}, "mean_basin_volumes_Å3": {"K": 16.8, "Sr": 16.8, "Ir": 11.2, "O": 14.2}}, "ground_state": {"method": "r²SCAN", "program": "our DFT code", "energy_above_hull_meV_per_atom": 0, "magnetic_order": "antiferromagnetic"}, "notes_on_the_results": {"notes": ["The remaining notes are on the crystal's structure and ground state.", "Without a U, the gap in r²SCAN of a compound with moments on an open d shell can be several times too narrow.", "By the formula's charges, its Ir has four 5d electrons, and in an octahedron spin–orbit coupling usually leaves such an ion with no moment (J = 0). So the real crystal may well have no moments on Ir, and no order of them. In our tests K₂OsBr₆ and Ba₂YIrO₆ kept their moments even with the coupling, though both are really non-magnetic (Warzanowski et al., doi:10.1103/PhysRevB.108.125120, 2023; and Hammerath et al., arXiv:1707.06027, 2017)."]}, "run_times": {"this_property": ["Our DFT code, r²SCAN single point with Bader charges (22 atoms, 112 k-points, spin-polarised): 29 s on 16 vCPUs (Intel Xeon)."]}}